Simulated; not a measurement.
{"formula": "Ir2AgGa2", "space_group": "P4/mbm", "property": "electric field gradients and quadrupole couplings", "method": {"name": "r²SCAN", "program": "dft", "known_error": "These runs use's own PAW data, which differ from the ground state's."}, "notes": ["The gradients are for atoms at rest. Vzz is the tensor's principal value of largest size. A coupling is the size of eQVzz/h, for the isotope's tabulated quadrupole moment Q (Stone, IAEA, INDC(NDS)-0833, 2021).", "Spin–orbit coupling is left out, which can move the gradients at and beside Ir. In our tests it moved some heavy elements' by next to nothing, and Bi's in Bi₂Se₃ by over half."], "caution": "Some of these results are doubtful; see the notes after them.", "structure": {"cell": {"a": 7.252, "c": 2.899}, "sites": [["Ir", "4g", 0.1431, 0.6431, 0], ["Ag", "2a", 0, 0, 0], ["Ga", "4h", 0.3458, 0.8458, 0.5]], "relaxed_in": "r²SCAN", "starting_structure": "a calculated one from the Alexandria database"}, "values": {"sites": {"Ir": {"Vzz_1e21_V_per_m2": -17.9, "asymmetry": 0.72, "Vzz_axis": "along c", "isotope": "191Ir", "quadrupole_coupling_size_MHz": 353, "highest_NQR_line_MHz": 191}, "Ag": {"Vzz_1e21_V_per_m2": 6.98, "asymmetry": 0.0}, "Ga": {"Vzz_1e21_V_per_m2": -6.76, "asymmetry": 0.63, "isotope": "69Ga", "quadrupole_coupling_size_MHz": 27.9, "highest_NQR_line_MHz": 14.9}}}, "ground_state": {"method": "r²SCAN", "program": "dft", "energy_above_hull_meV_per_atom": 82, "magnetic_order": "none"}, "notes_on_the_results": {"notes": ["By Löwdin's projections in the DFT code, Ir's d orbitals hold 8.18 electrons, and dxy + dx²−y² − (dxz + dyz)/2 − dz² is +0.16, with z along the axis of Vzz. These counts move charge from anions to cations, so they compare only between sites with like neighbours, and to about 0.03 electron. A positive imbalance makes Vzz more positive, but uneven p orbitals, which aren't counted, often outweigh it.", "The gradient at Ir is less sure than the known error says.", "At Ag and Ga, a coarser mesh of k-points may change the gradient by up to a quarter, or by 0.04 × 10²¹ V/m² where it is small."]}, "run_times": {"this_property": ["r²SCAN single point with electric field gradients (10 atoms, 2,592 k-points): 67 s on 4 vCPUs (Intel Xeon).", "r²SCAN single point with electric field gradients on a coarser k-mesh as a check (10 atoms, 1,274 k-points): 31 s on 4 vCPUs (Intel Xeon).", "r²SCAN single point (10 atoms, 550 k-points): 46 s on 4 vCPUs (Intel Xeon).", "Together these used 9.6 vCPU-minutes."]}}